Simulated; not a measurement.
{"material": "amorphous Si₅₃Al₂₆Ca₂₁ oxynitride with 33% N", "family": "silicate glasses and oxynitrides", "design": {"base": "Si", "second": "Al", "second_percent": 26, "third": "Ca", "third_percent": 21, "fourth": null, "fourth_percent": 0, "nitrogen": 33}, "nominal_atomic_percent": {"Al": 10.72, "Ca": 8.66, "N": 19.39, "O": 39.37, "Si": 21.86}, "method": "One cell of this glass, which learned potentials quenched from the melt and DFT then relaxed. One cell's values scatter about the glass's. Springs kept the hot anions from pairing. So fast a quench leaves more disorder than a real glass has, and the composition may really crystallise or unmix. VASP then calculated the cells in r²SCAN+rVV10 at one k-point, without spin. A cell counts as relaxed if no force is over 0.15 eV/Å. A learned potential proposes how the ions follow a strain or a field, and directions in which it slides are pinned. That can leave one cell's modulus a fifth too high. The moduli are Voigt's averages, an upper bound. Neighbours are counted within 1.32 times the cation's usual distance to its three nearest anions, and their means are over the cations. The mean bond length averages each kind of bond's median. The formation energy is from the elements' crystals and molecules, whose runs had their own cutoff and k-meshes, with no correction. The electrons' responses are plain r²SCAN's. The spectrum is of independent electrons on a finer mesh, with the empty bands raised by HSE06's shift. Tauc's line is fitted where α is 30,000 to 200,000 per cm, and no gap is given where it ends well below the cells' lowest transitions. The index is at 633 nm, from ε∞ in a finite field, with that spectrum's dispersion.", "check_against_measurements": {"summary": "Against measurements on dense films and bulk glasses of oxides and oxynitrides, this method's mean error, and its root-mean-square error in a change, were: density 1% low and 5% (45 cases); Young's modulus 18% low and 21% (29 cases); index 1% high and 3% (34 cases); dielectric constant κ 3% low and 37% (76 cases); Tauc gap 13% low and 23% (31 cases, and 1 with no value). Over amorphous materials of all sorts, they were 1% high and 2% for 50 bond lengths, and 1% high and 13% for 53 coordination numbers. No formation energy or thermal conductivity was compared.", "properties": {"density": {"bar": "met", "least_change_taken_as_resolved": "12%"}, "Young's modulus": {"bar": "missed, with an error in a change of 21% (23% among films), against a bar of 11% and 64% for predicting no change", "least_change_taken_as_resolved": "26%"}, "refractive index": {"bar": "missed, with an error in a change of 4.1% among films, against a bar of 3.5% and 19% for predicting no change", "least_change_taken_as_resolved": "7%"}, "dielectric constant κ": {"bar": "missed, with an error in a change of 37% (45% among films), against a bar of 15% and 90% for predicting no change", "least_change_taken_as_resolved": "57%"}, "Tauc gap": {"bar": "missed, with an error in a change of 23%, against a bar of 9% and 39% for predicting no change", "least_change_taken_as_resolved": "26%"}, "mean bond length": {"bar": "missed, with an error in a change of 2.7% among films, against a bar of 2% and 22% for predicting no change", "least_change_taken_as_resolved": "4%"}, "mean coordination number": {"bar": "missed, with an error in a change of 13% (15% among films), against a bar of 10% and 69% for predicting no change", "least_change_taken_as_resolved": "17%"}}}, "atoms_in_the_cell": {"Al": 10, "Ca": 9, "N": 20, "O": 40, "Si": 23}, "density_g_per_cm3": 2.895, "youngs_modulus_gpa": 106.667, "mean_coordination": 4.452, "mean_bond_length_angstrom": 1.928, "formation_energy_ev_per_atom": -2.465, "static_dielectric_constant": 9.077, "refractive_index": 1.762, "tauc_gap_ev": 5.442, "bulk_modulus_gpa": 80.389, "shear_modulus_gpa": 41.704, "electronic_dielectric_constant": 3.039, "hse06_gap_between_levels_at_gamma_ev": 4.452, "failures": [], "structure_from_the_learned_potential": {"cubic_cell_side_angstrom": 10.815, "positions_angstrom": {"Al": [[0.591, 10.56, 8.823], [7.392, 3.887, 8.748], [4.203, 2.802, 1.515], [8.222, 4.918, 6.431], [2.489, 2.176, 9.651], [10.067, 3.542, 10.509], [10.651, 10.77, 0.934], [7.443, 2.592, 0.759], [6.23, 7.517, 4.342], [10.46, 8.46, 5.056]], "Ca": [[2.403, 1.45, 6.336], [6.511, 1.731, 6.346], [3.576, 10.262, 0.727], [0.023, 7.458, 10.762], [2.895, 7.202, 5.558], [10.152, 2.221, 7.537], [7.883, 7.424, 9.333], [0.28, 4.183, 5.017], [4.281, 7.046, 10.261]], "N": [[5.661, 3.143, 8.677], [1.262, 3.436, 2.639], [7.141, 8.193, 2.748], [7.134, 10.252, 7.215], [2.678, 4.886, 4.721], [8.221, 0.912, 0.8], [7.264, 5.545, 7.969], [3.956, 4.515, 2.133], [2.178, 8.611, 3.618], [8.288, 3.526, 10.291], [4.545, 5.417, 6.968], [2.925, 3.858, 8.954], [1.323, 0.337, 2.114], [3.871, 0.956, 9.405], [6.855, 5.522, 2.645], [9.506, 9.801, 2.04], [4.611, 6.921, 3.532], [4.098, 2.942, 6.445], [8.879, 7.118, 1.145], [4.631, 9.674, 2.922]], "O": [[0.005, 4.913, 0.531], [1.404, 5.921, 7.908], [3.697, 9.068, 9.631], [10.811, 2.006, 0.675], [5.256, 0.803, 4.927], [5.315, 4.39, 4.43], [7.125, 10.801, 3.111], [9.779, 7.669, 3.696], [5.558, 8.708, 5.405], [2.051, 10.207, 7.88], [9.893, 5.58, 6.529], [4.184, 1.416, 2.522], [10.14, 7.307, 8.648], [8.897, 0.603, 5.717], [8.189, 4.166, 4.822], [4.49, 10.081, 7.269], [0.218, 10.197, 4.527], [6.146, 9.968, 0.766], [1.051, 1.446, 9.009], [0.102, 3.894, 9.042], [8.248, 9.454, 9.982], [5.553, 2.419, 0.405], [7.525, 3.025, 2.442], [0.698, 7.583, 6.157], [0.471, 9.84, 10.418], [2.624, 2.32, 0.643], [0.303, 1.882, 5.28], [1.333, 5.848, 2.604], [2.742, 0.311, 4.374], [9.475, 1.301, 3.286], [9.179, 8.819, 6.144], [9.63, 4.674, 2.89], [3.387, 7.972, 1.234], [1.22, 3.461, 6.871], [5.822, 7.8, 7.793], [6.834, 6.426, 5.625], [6.597, 0.745, 9.554], [6.295, 6.831, 0.238], [8.212, 3.256, 7.263], [9.927, 10.699, 7.89]], "Si": [[6.244, 9.644, 2.376], [5.372, 1.782, 9.635], [6.053, 6.291, 7.092], [4.31, 3.837, 7.872], [7.252, 6.786, 1.517], [5.866, 9.274, 6.887], [8.516, 0.347, 2.36], [5.163, 5.339, 3.093], [8.017, 4.329, 3.234], [7.397, 10.594, 10.606], [8.982, 8.243, 2.423], [2.488, 4.685, 3.059], [4.089, 4.339, 5.521], [8.726, 10.174, 6.867], [1.318, 2.015, 1.684], [3.63, 8.19, 2.818], [4.317, 0.387, 3.778], [1.437, 4.308, 8.21], [3.545, 10.231, 8.559], [1.648, 10.197, 3.549], [10.115, 0.827, 4.688], [0.008, 6.659, 7.355], [0.21, 4.766, 2.092]]}}, "structure_relaxed_by_dft": {"cubic_cell_side_angstrom": 10.801, "positions_angstrom": {"Al": [[0.59, 10.538, 8.797], [7.386, 3.89, 8.745], [4.2, 2.795, 1.514], [8.197, 4.928, 6.418], [2.472, 2.177, 9.642], [10.051, 3.53, 10.5], [10.66, 10.744, 0.929], [7.419, 2.59, 0.756], [6.236, 7.498, 4.341], [10.459, 8.449, 5.03]], "Ca": [[2.375, 1.455, 6.346], [6.516, 1.736, 6.345], [3.588, 10.253, 0.728], [0.041, 7.438, 10.721], [2.889, 7.172, 5.581], [10.133, 2.223, 7.527], [7.861, 7.418, 9.343], [0.268, 4.178, 5.01], [4.257, 7.049, 10.26]], "N": [[5.652, 3.15, 8.67], [1.258, 3.427, 2.644], [7.134, 8.174, 2.745], [7.128, 10.251, 7.212], [2.675, 4.878, 4.719], [8.2, 0.916, 0.789], [7.252, 5.546, 7.972], [3.946, 4.511, 2.126], [2.189, 8.599, 3.66], [8.271, 3.537, 10.29], [4.537, 5.411, 6.95], [2.913, 3.855, 8.945], [1.336, 0.328, 2.117], [3.858, 0.961, 9.373], [6.846, 5.507, 2.649], [9.494, 9.792, 2.027], [4.614, 6.909, 3.53], [4.088, 2.928, 6.443], [8.863, 7.11, 1.123], [4.627, 9.671, 2.922]], "O": [[0.02, 4.904, 0.526], [1.391, 5.931, 7.917], [3.683, 9.061, 9.618], [10.799, 1.994, 0.67], [5.27, 0.8, 4.931], [5.304, 4.368, 4.421], [7.13, 10.78, 3.11], [9.785, 7.645, 3.674], [5.564, 8.69, 5.398], [2.045, 10.183, 7.85], [9.876, 5.58, 6.517], [4.175, 1.426, 2.537], [10.109, 7.32, 8.629], [8.88, 0.606, 5.695], [8.183, 4.144, 4.821], [4.486, 10.068, 7.258], [0.216, 10.187, 4.519], [6.138, 9.946, 0.759], [1.047, 1.437, 8.984], [0.091, 3.889, 9.028], [8.248, 9.447, 9.951], [5.538, 2.409, 0.401], [7.5, 3.004, 2.442], [0.701, 7.582, 6.152], [0.492, 9.816, 10.394], [2.623, 2.311, 0.647], [0.306, 1.883, 5.281], [1.322, 5.84, 2.62], [2.745, 0.314, 4.387], [9.476, 1.312, 3.265], [9.16, 8.806, 6.101], [9.604, 4.659, 2.874], [3.367, 7.972, 1.246], [1.214, 3.479, 6.856], [5.818, 7.8, 7.783], [6.841, 6.404, 5.623], [6.582, 0.746, 9.531], [6.266, 6.81, 0.249], [8.198, 3.259, 7.26], [9.922, 10.678, 7.858]], "Si": [[6.241, 9.627, 2.375], [5.36, 1.783, 9.613], [6.046, 6.286, 7.092], [4.3, 3.834, 7.867], [7.247, 6.767, 1.515], [5.865, 9.269, 6.875], [8.508, 0.357, 2.344], [5.154, 5.327, 3.087], [7.998, 4.309, 3.232], [7.39, 10.584, 10.583], [8.981, 8.23, 2.406], [2.486, 4.678, 3.059], [4.083, 4.321, 5.516], [8.716, 10.156, 6.841], [1.319, 2.005, 1.689], [3.627, 8.177, 2.833], [4.318, 0.39, 3.787], [1.431, 4.313, 8.206], [3.535, 10.224, 8.539], [1.656, 10.182, 3.556], [10.103, 0.833, 4.671], [10.797, 6.662, 7.342], [0.207, 4.754, 2.092]]}}, "run_times": ["melt and quench on the learned potential PET-MAD-S 1.6 (with VASP's single points, to correct its pressure), 6 runs (97 to 102 atoms): 8,296 to 8,827 s each on 4 vCPUs (AMD EPYC).", "r²SCAN+rVV10 relaxation in VASP, 6 runs (97 to 102 atoms): 354 to 561 s each on 16 vCPUs (AMD EPYC).", "r²SCAN response to a field in VASP, 4 runs (97 to 102 atoms): 661 to 1,812 s each on 16 vCPUs (AMD EPYC, Intel Xeon).", "r²SCAN+rVV10 force constants in VASP, 4 runs (97 to 102 atoms): 520 to 648 s each on 16 vCPUs (AMD EPYC).", "r²SCAN+rVV10 elastic constants in VASP, 6 runs (97 to 102 atoms): 849 to 1,576 s each on 16 vCPUs (AMD EPYC, Intel Xeon).", "HSE06 levels in VASP, 4 runs (97 to 102 atoms): 102 to 182 s each on 16 vCPUs (AMD EPYC).", "r²SCAN optical spectrum in VASP, 4 runs (97 to 102 atoms): 515 to 873 s each on 16 vCPUs (AMD EPYC, Intel Xeon)."]}